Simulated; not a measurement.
{"formula": "BePuF5", "space_group": "C2/c", "property": "magnetic ground state among collinear orders", "method": {"name": "r²SCAN", "program": "dft", "known_error": "On compounds of Ce, Yb and the actinides in our tests, it told rightly whether a magnet has a net moment or is an antiferromagnet in 29 of 41, and gave moments to 30 of 43 that have no magnetic order."}, "notes": ["The moments are spins alone, and a site's is that within a sphere whose radius is about 0.4 of its atom's shortest bond.", "The values with spin–orbit coupling rest on a further run, with no atom moved and the spins started along c. All the others leave it out. A small change in an actinide's spin doesn't show that the coupling matters little.", "A partly filled 5f shell has several states in r²SCAN, and a calculation can end in one that is up to 0.1 eV per atom above the lowest, with another gap and another ranking of the magnetic orders.", "The moments on plutonium are the spins alone, without the orbital moment, which opposes the spin and is usually as large or larger. The real moments on plutonium, and their order, may be quite different, or they may vanish. With five 5f electrons plutonium's real moment is about 1 μB at most, and with six it is zero, so a larger spin here doesn't mean a larger real moment.", "r²SCAN puts the filled 5f levels of plutonium too high and the empty ones too low, so the real gap may be much wider than r²SCAN's, as it was by 1.5 to 2 eV in our tests of three dioxides.", "With spin–orbit coupling a gap in r²SCAN is usually too narrow, so it needn't be nearer the real one than the gap without."], "caution": "Some of these results are doubtful; see the notes after them.", "structure": {"cell": {"a": 8.729, "b": 7.522, "c": 8.022, "beta": 116.61}, "sites": [["Be", "4e", 0, 0.1504, 0.25], ["Pu", "4c", 0.25, 0.25, 0], ["F", "4e", 0, 0.6736, 0.25], ["F", "8f", 0.0948, 0.2663, 0.1665], ["F", "8f", 0.1323, 0.0299, 0.4052]], "relaxed_in": "r²SCAN", "starting_structure": "a calculated one from the Alexandria database"}, "values": {"magnetic_order": "ferromagnetic", "kind_of_order_is_decided_in_this_method": false, "net_moment_μB_per_formula_unit": 5.0, "magnetisation_T": 0.49, "site_moments_μB": {"Pu": 4.39}, "with_spin_orbit": {"sizes_of_spin_moments_μB": {"Pu": 4.24}, "net_spin_moment_μB_per_formula_unit": 4.85}, "without_it_on_the_same_k_points": {"sizes_of_spin_moments_μB": {"Pu": 4.39}, "net_spin_moment_μB_per_formula_unit": 5.0}, "list_of_orders": [{"order": "parallel spins", "energy_meV_per_magnetic_atom": 0}, {"order": "spins opposed in none of the Pu–Pu pairs at 4.41 Å, half at 5.50 Å and half at 5.76 Å", "energy_meV_per_magnetic_atom": 0.0}, {"order": "spins opposed in none of the Pu–Pu pairs at 4.41 Å, all at 5.50 Å and all at 5.76 Å", "energy_meV_per_magnetic_atom": 0.2}, {"order": "spins opposed in half of the Pu–Pu pairs at 4.41 Å, half at 5.50 Å and none at 5.76 Å", "energy_meV_per_magnetic_atom": 2.4}, {"order": "spins opposed in all of the Pu–Pu pairs at 4.41 Å, none at 5.50 Å and all at 5.76 Å", "energy_meV_per_magnetic_atom": 4.8}]}, "ground_state": {"method": "r²SCAN", "program": "dft", "energy_above_hull_meV_per_atom": 117}, "notes_on_the_results": {"notes": ["By their coarse meshes of k-points, the list's energies can be several meV off.", "The magnetic order is undecided, since the lowest states are too close to rank with confidence. One of them has opposed spins and no net moment, and the values are for another. The pairs that F bridges at over 140° are Pu–F–Pu at 4.41 Å (151°).", "This is the lowest state found from nine collinear starts. The list's distances and energies, per Pu, are from rougher runs with fewer k-points, on the structure relaxed from parallel spins. With the full k-points, and relaxed only where that promised a gain, the best other state lies within 0.1 meV per Pu of it. The list leaves out further states, from +2.4 up."]}}